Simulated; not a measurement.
{"formula": "RbLaMnS3", "space_group": "Cmcm", "property": "electric field gradients and quadrupole couplings", "method": {"name": "r²SCAN+rVV10", "program": "dft", "known_error": "In our tests on 74 crystals, none a known magnet or with a U, 83 quadrupole couplings lay typically 10% from the measured ones, but small ones can be far off, and in four salts with nearly degenerate d orbitals Fe's Mössbauer splittings were mostly 1.6 to 3 times too large."}, "notes": ["The gradients are for atoms at rest. Vzz is the tensor's principal value of largest size. A coupling is the size of eQVzz/h, for the isotope's tabulated quadrupole moment Q (Stone, IAEA, INDC(NDS)-0833, 2021). A site's number counts its element's sites in the structure's order.", "The gradients are those of the magnetic state, whose order, uneven filling of the orbitals or slight distortion can give a site a gradient or an asymmetry that the structure's symmetry forbids. Where it makes a site's atoms differ, the largest is given. An NQR line leaves out the hyperfine field of that order, which would split it.", "The remaining notes are on the crystal's structure and ground state.", "Without a U, the gap in r²SCAN+rVV10 of a compound with moments on an open d shell can be several times too narrow.", "r²SCAN+rVV10 can choose the wrong magnetic order, or give one to a crystal that really has none."], "values": {"sites": {"Rb": {"Vzz_1e21_V_per_m2": -0.51, "asymmetry": 0.07, "isotope": "87Rb", "quadrupole_coupling_size_MHz": 1.66, "highest_NQR_line_MHz": 0.829}, "La": {"Vzz_1e21_V_per_m2": 9.86, "asymmetry": 0.24, "isotope": "139La", "quadrupole_coupling_size_MHz": 49.1, "highest_NQR_line_MHz": 10.5}, "Mn": {"Vzz_1e21_V_per_m2": -4.07, "asymmetry": 0.41, "Vzz_axis": "along c", "isotope": "55Mn", "quadrupole_coupling_size_MHz": 32.5, "highest_NQR_line_MHz": 9.45}, "S1": {"Vzz_1e21_V_per_m2": 4.13, "asymmetry": 0.38, "isotope": "33S", "quadrupole_coupling_size_MHz": 6.93, "highest_NQR_line_MHz": 3.55}, "S2": {"Vzz_1e21_V_per_m2": 3.75, "asymmetry": 0.24, "isotope": "33S", "quadrupole_coupling_size_MHz": 6.3, "highest_NQR_line_MHz": 3.18}}}, "structure": {"cell": {"a": 4.212, "b": 14.254, "c": 11.254}, "sites": [["Rb", "4c", 0, 0.2585, 0.25], ["La", "4a", 0, 0, 0], ["Mn", "4c", 0, 0.5368, 0.25], ["S", "4c", 0, 0.9455, 0.25], ["S", "8f", 0, 0.375, 0.5731]], "relaxed_in": "r²SCAN+rVV10", "starting_structure": "a calculated one from the Alexandria database"}, "ground_state": {"method": "r²SCAN+rVV10", "program": "dft", "energy_above_hull_meV_per_atom": 45, "magnetic_order": "antiferromagnetic"}, "notes_on_the_results": {"notes": ["By Löwdin's projections, Mn's d orbitals hold 5.39 electrons, and dxy + dx²−y² − (dxz + dyz)/2 − dz² is −0.03, with z along the axis of Vzz. These counts move charge from anions to cations, so they compare only between sites with like neighbours, and to about 0.03 electron. A positive imbalance makes Vzz more positive, but uneven p orbitals, which aren't counted, often outweigh it."]}, "run_times": {"this_property": ["r²SCAN+rVV10 single point with electric field gradients (24 atoms, 60 k-points, spin-polarised): 49 s on 16 vCPUs (Intel Xeon).", "r²SCAN+rVV10 single point (24 atoms, 60 k-points, spin-polarised): 25 s on 16 vCPUs (AMD EPYC).", "Together these used 20 vCPU-minutes."]}}